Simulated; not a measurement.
{"formula": "Mg3InSn2", "space_group": "Cmmm", "property": "Bader charges", "method": {"name": "r²SCAN, with Bader's analysis of the density", "program": "our DFT code", "known_error": "In our tests on over 100 crystals, our DFT code's and VASP's mean charges of an element differed by 0.01 e in the median, and by about 0.3 e at most, in perchlorates, where our DFT code's match a calculation with all the electrons."}, "notes": ["A Bader charge is not an oxidation state: in a salt it's usually smaller, and in an alloy it also counts how the atoms share the space.", "Our own script averages the atoms' charges, and gives any maximum of the density on a bond between two like atoms of a non-metal or metalloid to those atoms.", "Electrons between the atoms, as in an electride, count as an atom's unless the density has a maximum there.", "The values leave out spin–orbit coupling.", "The remaining notes are on the crystal's structure and ground state.", "r²SCAN puts grey tin, the reference for Sn, about 0.1 eV per atom too far below white tin, the metal (against the real difference in Mehl et al., arXiv:2010.07168). So a metal's formation energy can be about 0.1 eV too high for each Sn atom, as our fit to measured intermetallics also finds, with a wide scatter. That changes its energy above the hull only where elemental Sn is a competing phase."], "structure": {"cell": {"a": 4.66, "b": 13.923, "c": 4.286}, "sites": [["Mg", "2a", 0, 0, 0], ["Mg", "4i", 0, 0.3327, 0], ["In", "2c", 0.5, 0, 0.5], ["Sn", "4j", 0, 0.1638, 0.5]], "relaxed_in": "r²SCAN", "starting_structure": "a calculated one from the Alexandria database"}, "values": {"mean_charges_e": {"Mg": 1.46, "In": -1.23, "Sn": -1.57}, "mean_basin_volumes_Å3": {"Mg": 8.0, "In": 35.8, "Sn": 39.7}}, "ground_state": {"method": "r²SCAN", "program": "our DFT code", "energy_above_hull_meV_per_atom": 93, "magnetic_order": "none"}, "run_times": {"this_property": ["Our DFT code, r²SCAN single point with Bader charges (6 atoms, 648 k-points): 21 s on 4 vCPUs (AMD EPYC)."]}}